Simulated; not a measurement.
{"formula": "TmPO4", "space_group": "I4_1/amd", "property": "the elastic constants, and the bulk, shear and Young's moduli", "method": {"name": "small strains, starting from the crystal as relaxed in rVV10", "program": "VASP 6.6.1", "run_in": "rVV10", "as_run": ["VASP strained the relaxed crystal, in rVV10."], "in_general": "The cell is strained slightly along each independent direction, its atoms are relaxed, and the elastic constants are read from the stresses, in the ground state's own method and magnetic order. The moduli are Hill's means for a dense polycrystal at 0 K. They say how a perfect crystal gives at first, and nothing of when it yields or breaks. Our DFT code, VASP or ABINIT gives the forces and stresses, and our own scripts fit the constants to them. Outside our DFT code they also relax the atoms, and they correct VASP's stress for its cutoff.", "caveats": ["Our PAW files hold the 4f electrons of Tm in the core, as those of a trivalent ion, so its 4f moments and levels are left out unless a method treats that shell by name."]}, "notes": ["VASP strained the relaxed crystal, in rVV10."], "caution": "Some of these results are doubtful; see the notes after them.", "structure": {"origin_choice": 2, "cell": {"a": 6.865, "c": 6.043}, "sites": [["Tm", "4a", 0, 0.75, 0.125], ["P", "4b", 0, 0.25, 0.375], ["O", "16h", 0, 0.0732, 0.213]], "relaxed_in": "rVV10", "starting_structure": "a measured one from the Crystallography Open Database"}, "values": {"bulk_modulus_in_GPa": 154, "shear_modulus_in_GPa": 70, "Young's_modulus_in_GPa": 183}, "notes_on_the_results": {"notes": ["Elastic constants in GPa (atoms relaxed under strains of about 1%, x along a and y in the plane of a and b): C₁₁ = 294, C₁₂ = 31.6, C₁₃ = 100, C₃₃ = 367, C₄₄ = 79.8, C₆₆ = 21.2.", "A polycrystal, by Hill's mean: bulk modulus 154 GPa, shear modulus 70.1 GPa, Young's modulus 183 GPa, Poisson's ratio 0.30. The crystal is so anisotropic that the mean is only a rough guide, since Reuss's and Voigt's bounds put the shear modulus between 55.9 and 84.3 GPa."]}, "run_times": {"this_calculation": ["The learned potential PET-OMat, finite-difference Hessian to precondition DFT's relaxation, 4 runs (12 atoms): 9 to 13 s each on 4 vCPUs (Intel Xeon), summing to 42 s.", "VASP, rVV10 relaxation in a fixed cell for the elastic constants, 4 runs (12 atoms, 5×5×5 k-mesh): from 95 s (2 steps) to 2.5 min (3 steps) on 16 vCPUs, summing to 8.1 min.", "Together these used 2.2 vCPU-hours."]}}